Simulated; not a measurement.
{"formula": "Dy3AgGeS7", "space_group": "P6_3", "property": "point defect", "of": {"defect": "S vacancy", "site": ["S", "6c", 0.1016, 0.5807, 0.6514]}, "method": {"name": "DD-RSH-CAM supercell at one k-point, with the atoms held where r²SCAN left them after a search in PBEsol, and corrected for its size", "program": "VASP 6.6.1, with our DFT code for the band gap and the permittivities, and pydefect 0.10.1 for the correction", "known_error": "Seven anion vacancies' levels were 0.2 eV from measured ones on average."}, "notes": ["Only the nearest neighbours are listed, so longer bonds may be left out.", "The remaining notes are on the crystal's structure and ground state.", "Dy is calculated as trivalent, with its 4f electrons held in the core, so their moment and levels are left out. Its PAW file is pslibrary's, regenerated with an added f projector that was set by agreement with VASP.", "r²SCAN puts Cu's and Ag's filled d levels too high, so such a compound's gap is typically 0.6 to 1.1 eV too narrow, and can close."], "caution": "Some of these results are doubtful; see the notes after them.", "values": {"host_band_gap_eV": 3.15, "stable_charges": [2, 0], "further_charges_may_be_stable": true, "transition_levels": [{"charges": "+2/0", "above_valence_band_eV": 1.24, "below_conduction_band_eV": 1.91}]}, "structure": {"cell": {"a": 9.981, "c": 5.774}, "sites": [["Ag", "2a", 0, 0, 0], ["Dy", "6c", 0.1332, 0.361, 0.3978], ["Ge", "2b", "1/3", "2/3", 0.813], ["S", "2b", "1/3", "2/3", 0.1919], ["S", "6c", 0.107, 0.275, 0.9366], ["S", "6c", 0.1016, 0.5807, 0.6514]], "relaxed_in": "r²SCAN", "starting_structure": "a guess, made by putting other elements into another crystal's structure, and relaxing or resizing it with learned potentials"}, "ground_state": {"method": "r²SCAN", "program": "our DFT code", "energy_above_hull_meV_per_atom": 10, "magnetic_order_without_4f_moments": "none"}, "notes_on_the_results": {"notes": ["Charges from +2 to 0 were calculated, in a supercell of 48 atoms whose images lie 10.0 Å apart. There, at one mean-value k-point, away from Γ, VASP relaxed eight defect structures with PBEsol, and then, with r²SCAN, the best at each charge that the defect held. A relaxation stops, often at its first step in the second functional, once it is predicted to gain under 4 meV more in the first or 8 meV in the second, and that gain is counted. One that runs out of steps may have up to 50 meV left. The size correction (after Kumagai and Oba) uses a static permittivity of 15.8 to 16.3 by axis. Of three sites it is on the one that is lowest at a charge of +2, by 0.52 and 0.89 eV in PBEsol. Its other charges were started only there, and on another site its levels may differ.", "VASP then ran DD-RSH-CAM on three of the defect's structures and on the perfect cell, with the atoms held. Those are the states that were stable in r²SCAN or might become so, and the hybrid hasn't tested any other charge. The valence-band top is the perfect cell's highest level, moved by r²SCAN's step from its k-point to the true top, and the gap of 3.2 eV is DD-RSH-CAM's by our DFT code. The 4f electrons of Dy are held in the core, so any band edge, level or trapping that they would bring is left out. DD-RSH-CAM's share of exact exchange falls from 100% at short range to 14% at long range, which is the inverse of the crystal's electronic permittivity, and is half way between at 0.4 Å.", "As the Fermi level rises through the gap, the defect's charge seems to go from +2 to 0. (+2/0) lies 1.24 eV above the valence-band top and 1.91 eV below the conduction-band bottom. It takes more than one electron at once (negative U), and there the charge +1 lies 0.46 eV higher. No negative state was found to be stable in the gap.", "Counting from the valence-band top, the study from r²SCAN's energies, in HSE06's gap of 2.9 eV, has (+2/0) at 0.91 eV. That puts (+2/0) 2.01 eV below HSE06's conduction-band bottom.", "At a charge of +2, one Ge atom nearby moves 1.1 Å away from the site, and then has 4 S at 2.16 to 2.35 Å. At a charge of 0, its nearest Ge (at first 2.23 Å away) moves about 0.4 Å inwards.", "No run was made at a negative charge, since the search stops where PBEsol shows no level of the defect's own for more electrons, so such a state isn't ruled out.", "The study in r²SCAN has these doubts, which the hybrid hasn't tested. A separate search, for the crystal's doping limits, found this defect lower, with a formation energy at the valence-band top of 5.93 eV at a charge of −2, though perhaps on another site. So a stable charge or a level may be missing or wrong here."]}, "run_times": {"this_property": ["Our DFT code, r²SCAN DFPT permittivity and Born charges with their ground state (24 atoms, 45 k-points, 288-point k-mesh for the field's response in a reduced basis): 14 min on 16 vCPUs (Intel Xeon).", "Our DFT code, RPA@r²SCAN dielectric matrix at one q-point with its ground state (24 atoms, 2 k-points, 2,078 empty bands, 150 eV screening cutoff): 3.2 min on 16 vCPUs (Intel Xeon).", "Our DFT code, DD-RSH-CAM single point (24 atoms, 36 k-points): 2.5 min on 16 vCPUs (AMD EPYC).", "Our DFT code, DD-RSH-CAM's screened stand-in single point with band energies (24 atoms, 36 k-points, bands at 4 k-points): 8.2 min on 16 vCPUs (Intel Xeon).", "Our DFT code, r²SCAN single point (24 atoms, 36 k-points): 14 s on 4 vCPUs (AMD EPYC).", "Our DFT code, HSE06 single point with band energies (24 atoms, 36 k-points, bands at 4 k-points): 11 min on 16 vCPUs (Intel Xeon).", "Our DFT code, r²SCAN single point with band energies (24 atoms, 45 k-points, bands at 4 k-points): 22 s on 4 vCPUs (AMD EPYC).", "Our DFT code, r²SCAN DFPT Γ-point phonons, permittivity and Born charges with their ground state (24 atoms, 45 k-points, 288-point k-mesh for the field's response in a reduced basis): 26 min on 16 vCPUs (Intel Xeon).", "pydefect, finite-size charge corrections, 10 runs: 2 to 3 s each on 4 vCPUs (AMD EPYC), summing to 24 s.", "Its runs, timed or not, include those on the perfect crystal, and the semilocal search for the defect's structures."]}}